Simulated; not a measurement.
{"property": "core-level binding energies and their shifts (XPS)", "surface": "hydroxylated α-Al₂O₃(0001), with 15.3 bridging OH per nm²", "species": "BuNH2 (butylamine), adsorbed whole. No atom of it is within bonding distance of the surface. It donates 1 hydrogen bond and accepts 1 hydrogen bond.", "structure_from": "r²SCAN+rVV10 in our DFT code relaxed it, after a search with a learned potential. It's the lowest structure found in which the adsorbate stays whole, and its reactions, which may lead lower, weren't searched for. In that functional it lies at -0.77 eV from the clean slab and the free adsorbate.", "series": ["Core levels after adsorption of ammonia and the primary amines, RNH2, on hydroxylated α-Al₂O₃(0001), with 15.3 bridging OH per nm², changing the group R", "Core levels after adsorption of butyl compounds, BuX, on hydroxylated α-Al₂O₃(0001), with 15.3 bridging OH per nm², changing the head group X", "Core levels after adsorption of BuNH2 on hydroxylated crystalline oxides, changing the oxide", "Core levels after adsorption of BuNH2 on the metals, nitrides and oxides that meet in selective deposition, changing the surface"], "slab": "The slab was cut from the bulk crystal, with 4 Al–O₃–Al layers, of which the lowest is held. Each outer Al was replaced by three H. Its back is bare and relaxed. Here its cell has 49 Al, 84 O, 32 H, 4 C and N in all, on 1.37 nm², which makes 0.73 of the added species per nm².", "definition": "A binding energy is the energy that takes one electron out of that atom's core shell, with the other electrons relaxed and the nuclei held, as in the main line of an X-ray photoelectron spectrum (XPS). It counts from the clean face's vacuum level, with the substrate's own lines held where they are on the clean face, as spectra are aligned in practice. A measured spectrum counts from the sample's Fermi level, and so lies several eV lower, so it's the distances between the lines here, the substrate's included, that compare with one. A shift is this line less the other, so that a positive one is a higher binding energy. Its initial-state part is the change in the depth of the shell's Kohn–Sham level without a hole, and its final-state part is the rest, which is negative where the hole is better screened. Satellites, multiplets and vibrations are left out.", "method": "Plane-wave PAW DFT in VASP 6.6.1, in r²SCAN, HSE06 and PBEsol, all on that one structure, with a cutoff of 450 eV, real-space projectors, Gaussian smearing of 0.05 eV, the Γ point, and the Coulomb kernel cut off across the vacuum. The PAW files are Al_GW, O, H, C and N_GW. Each energy is the difference of two self-consistent total energies, with and without the hole (ΔSCF). The hole is spherical and has no spin, and the rest of the core is frozen. The runs have no spin. The electron leaves the slab. Our own classical correction turns the thin slab, with a hole in every cell, into a thick solid with one hole. It treats the hole as a charge in a layered dielectric (after Komsa and Pasquarello, Phys. Rev. Lett. 110, 095505, 2013), whose permittivity is the slab's own answer to a field in r²SCAN. With a hole the bands' fillings are held, with few or no empty bands, so VASP's warnings of too few bands and of their order are expected. The energy is minimised until a step gains under 3 meV, or for at most 16 steps (twice, if those still gain over 30), in PBEsol from the ground state's orbitals, and then in each other functional from the last one's. That aims at the state which grows out of the ground state, though where the hole pulls an empty level down, electrons can drift into it. Charges are Bader's, from critic2, and count the hole's own. They're only a rough guide to a shift, since a hole makes its atom's basin swell, and the border between two atoms of one element moves easily. So a species' gain of Bader electrons overstates what the hole draws from the slab, most of all where its atom is bonded to the surface. A bond here is a distance within about 0.4 Å of the sum of two covalent radii.", "scale": "The calculation gives only differences, so each functional is made to match one measured line of each element, which no shift depends on: N 1s at 405.52 eV in NH3 gas (as given by Jana and Herbert, 2023); C 1s at 290.84 eV in CH4 gas (as given by Wang and Chong, 2025); Al 2p3/2 at 72.7 eV from the Fermi level in aluminium (as given by Preobrajenski et al., 2021), with HSE06 made to match r²SCAN on AlCl3 gas instead; O 1s at 539.9 eV in H2O gas (as given by Ozaki et al., 2016). ", "known_errors": "Our lab check was on OH, water and small molecules on oxides, half of them on TiO₂. r²SCAN missed 14 measured shifts between two lines of one element in one sample by 0.30 eV on average, or 11% of their mean size (HSE06 by 0.31 eV and PBEsol by 0.29 eV), and by 1.1 at most, and had the right sign in 14 of the 14 of 0.2 eV or more. It missed 4 distances between lines of unlike elements by 0.34 eV on average, or 0.16% (HSE06 by 0.26 eV and PBEsol by 0.53 eV), and by 0.5 at most. That met our own marks. The scale of Al is set in a metallic crystal, and carries over to other materials less well. On such scales r²SCAN's binding energies of gases were off from measurements by -0.1 to +0.1 eV for Sn, -1.2 to -0.3 eV for Ti, -1.1 to -0.3 eV for Cr, +0.3 to +0.4 eV for Fe and +0.2 to +0.9 eV for Co (at most 0.3%), and no other element was tested. A distance between such a line and another element's has that error too, and shifts between like compounds should be surer. On the molecules by which we chose the PAW files, r²SCAN's shifts differed on average from those of all-electron PySCF, whose whole core relaxes, by 0.04 eV for N (1%; 8 molecules; 0.02 eV in the final-state part alone), 0.05 eV for C (1%; 10 molecules; 0.03 eV in the final-state part alone), 0.15 eV for Al (6%; 6 molecules; 0.09 eV in the final-state part alone) and 0.03 eV for O (2%; 8 molecules; 0.05 eV in the final-state part alone). In tests on a few insulators and semiconductors, a line moved by 0.03 eV on average and 0.16 at most with the holes twice as far apart, at the same coverage (21 holes, in PBEsol); by 0.03 eV on average and 0.10 at most with a thicker slab (9 holes, in PBEsol); by 0.01 eV on average and 0.08 at most with a finer k-mesh (15 holes, in PBEsol); by 0.03 eV on average and 0.13 at most with a cutoff of 600 eV and exact projectors (9 holes, in r²SCAN). Between our thin slabs of one compound, the distance of the substrate's own lines from each other varies by up to about 0.4 eV (0.7 in SrTiO₃). No shift of a surface species from a free molecule was checked against measurements, and such a one also has the error of the face's vacuum level. The lines are for this coverage, and include the field of the species in the other cells. In three PBEsol tests outside metals, a quarter of the coverage moved a line by 0.14 to 0.37 eV, or 14 to 27% of the species' change to the vacuum level. A line also depends on its structure: bonds 0.02 Å shorter moved one molecule's Hf 4f by 0.22 eV.", "substrate": {"about": "Its own lines are of a hole on one atom near the clean slab's middle, which is only 4 Å under its outermost atoms, moved by their initial-state shifts to the mean of that element's atoms there.", "binding_energy_eV": {"Al 2p3/2": {"r²SCAN": 77.52, "HSE06": 77.42, "PBEsol": 77.28}, "O 1s": {"r²SCAN": 534.24, "HSE06": 534.16, "PBEsol": 534.34}}, "standard_deviation_of_those_atoms'_levels_in_r²SCAN_eV": {"Al": 0.13, "O": 0.04}, "electronic_permittivity_in_the_slab's_middle_in_r²SCAN": 3.1, "change_of_the_vacuum_level_from_the_clean_face's_in_r²SCAN_eV": -0.19}, "lines": [{"line": "N 1s", "atom": "N1", "which_is": "N in BuNH2 (which has no bond to the surface), bonded to 2 H and C", "atoms_like_it_with_itself": 1, "bond_lengths_ang": {"H": [1.01, 1.02], "C": [1.47]}, "hydrogen_bonds": ["accepted from O, 1.90 Å from the H", "donated to O, 2.27 Å from the H"], "height_over_the_clean_face's_outermost_heavy_atom_ang": 2.6, "binding_energy_eV": {"r²SCAN": 403.86, "HSE06": 403.89, "PBEsol": 403.88}, "shifts": [{"from": "free BuNH2's N bonded to 2 H and C", "eV": {"r²SCAN": -0.89, "HSE06": -0.9, "PBEsol": -0.91}, "initial-state_part_in_r²SCAN_eV": 0.23, "final-state_part_in_r²SCAN_eV": -1.12}], "in_r²SCAN": {"bader_charge_without_and_with_the_hole_e": [-1.2, -1.19], "species'_gain_of_bader_electrons_with_the_hole": 0.1, "correction_for_the_hole's_images_already_included_eV": 2.57}}, {"line": "C 1s", "atom": "C2", "which_is": "C in BuNH2 (which has no bond to the surface), bonded to 2 H, N and C", "atoms_like_it_with_itself": 1, "bond_lengths_ang": {"H": [1.09, 1.1], "N": [1.47], "C": [1.52]}, "height_over_the_clean_face's_outermost_heavy_atom_ang": 2.9, "binding_energy_eV": {"r²SCAN": 290.38, "HSE06": 290.4, "PBEsol": 290.37}, "shifts": [{"from": "free BuNH2's C bonded to 2 H, N and C", "eV": {"r²SCAN": -0.89, "HSE06": -0.89, "PBEsol": -0.94}, "initial-state_part_in_r²SCAN_eV": 0.03, "final-state_part_in_r²SCAN_eV": -0.92}], "in_r²SCAN": {"bader_charge_without_and_with_the_hole_e": [0.42, -0.75], "species'_gain_of_bader_electrons_with_the_hole": 0.08, "correction_for_the_hole's_images_already_included_eV": 2.61}}, {"line": "C 1s", "atom": "C3", "which_is": "C in BuNH2 (which has no bond to the surface), bonded to 2 H and 2 C", "atoms_like_it_with_itself": 2, "bond_lengths_ang": {"H": [1.1, 1.1], "C": [1.52, 1.53]}, "height_over_the_clean_face's_outermost_heavy_atom_ang": 3.2, "binding_energy_eV": {"r²SCAN": 289.55, "HSE06": 289.58, "PBEsol": 289.58}, "shifts": [{"from": "free BuNH2's C bonded to 2 H and 2 C (the one at 290.38 eV in r²SCAN, 1.52 and 1.53 Å from its heavy neighbours)", "eV": {"r²SCAN": -0.83, "HSE06": -0.84, "PBEsol": -0.87}, "initial-state_part_in_r²SCAN_eV": -0.01, "final-state_part_in_r²SCAN_eV": -0.82}], "in_r²SCAN": {"bader_charge_without_and_with_the_hole_e": [0.02, -1.07], "species'_gain_of_bader_electrons_with_the_hole": 0.06, "range_of_the_like_atoms'_initial-state_shifts_from_this_one_eV": [0.0, 0.06], "correction_for_the_hole's_images_already_included_eV": 2.66}}, {"line": "C 1s", "atom": "C4", "which_is": "C in BuNH2 (which has no bond to the surface), bonded to 3 H and C", "atoms_like_it_with_itself": 1, "bond_lengths_ang": {"H": [1.09, 1.09, 1.09], "C": [1.52]}, "height_over_the_clean_face's_outermost_heavy_atom_ang": 3.4, "binding_energy_eV": {"r²SCAN": 289.72, "HSE06": 289.73, "PBEsol": 289.7}, "shifts": [{"from": "free BuNH2's C bonded to 3 H and C", "eV": {"r²SCAN": -0.83, "HSE06": -0.83, "PBEsol": -0.88}, "initial-state_part_in_r²SCAN_eV": -0.01, "final-state_part_in_r²SCAN_eV": -0.82}], "in_r²SCAN": {"bader_charge_without_and_with_the_hole_e": [0.0, -1.1], "species'_gain_of_bader_electrons_with_the_hole": 0.05, "correction_for_the_hole's_images_already_included_eV": 2.68}}], "agreement_of_the_functionals": {"shifts_whose_sign_they_agree_on": 4, "shifts_whose_sign_they_disagree_on": 0, "their_mean_span": "0.04 eV, or 5% of the shifts' mean size"}, "structure": {"about": "In Å, with z along the outward normal. The atoms with lines are numbered, and the rest of the species and the slab's nearest atoms follow.", "cell_ang": [[12.576, 0.0, 0.0], [-6.288, 10.891, 0.0], [0.0, 0.0, 21.0]], "atoms": ["N1 0.00 0.00 0.00", "C2 -0.68 -1.25 0.36", "C3 -2.16 -1.00 0.64", "C4 -4.47 -2.05 0.82", "C -2.97 -2.29 0.72", "H -4.71 -1.45 1.70", "H -4.84 -1.51 -0.06", "H -5.02 -2.98 0.89", "H -2.63 -2.88 1.58", "H -2.74 -2.90 -0.17", "H -2.28 -0.43 1.57", "H -2.55 -0.35 -0.15", "H -0.22 -1.76 1.22", "H -0.60 -1.92 -0.50", "H 0.15 0.58 0.81", "H 0.90 -0.18 -0.45", "H -0.78 0.00 -1.73", "H -3.19 -1.28 -1.79", "H -1.22 -2.36 -2.59", "O 1.64 0.10 -2.58", "H -4.38 -3.15 -1.74", "H 0.22 1.84 -1.74", "H 1.36 -2.88 -1.80", "O -1.96 -3.00 -2.60", "O 0.92 -2.55 -2.59", "O -0.93 -0.32 -2.64", "H -5.70 -0.84 -2.57", "O -3.60 -0.99 -2.61", "H 2.38 0.73 -2.57", "O -6.46 -1.45 -2.59", "O -4.52 -3.44 -2.64", "H 0.14 -4.73 -1.74", "O -2.87 1.66 -2.59", "O -0.02 2.12 -2.62", "Al -2.46 0.14 -3.49", "H -5.25 1.48 -1.74", "H 3.76 -1.64 -1.75", "Al 2.03 -1.41 -3.49", "H -2.28 -5.95 -1.78", "H -6.78 -4.39 -1.78"]}, "run_times": ["the ground state of a slab in VASP, in PBEsol and then r²SCAN and then HSE06, with its answer to a field (170 atoms): 1,460 s on 16 vCPUs (Intel Xeon).", "a core hole of a slab in VASP, in PBEsol and then r²SCAN and then HSE06, 4 runs (170 atoms): 672 to 1,000 s each on 16 vCPUs (AMD EPYC, Intel Xeon)."]}